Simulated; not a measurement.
{"formula": "As2TeSe2", "space_group": "R3m", "property": "electric field gradients and quadrupole couplings", "method": {"name": "r²SCAN+rVV10", "program": "dft", "known_error": "In our tests on 74 crystals, 83 quadrupole couplings of various elements lay typically 10% from the measured ones, and within 25% four times in five, though small ones can be far off."}, "notes": ["The gradients are for atoms at rest. Vzz is the tensor's principal value of largest size. A coupling is the size of eQVzz/h, for the isotope's tabulated quadrupole moment Q (Stone, IAEA, INDC(NDS)-0833, 2021). A site's number counts its element's sites in the structure's order.", "Spin–orbit coupling is left out, which can move the gradients at and beside Te. In our tests it moved some heavy elements' by next to nothing, and Bi's in Bi₂Se₃ by over half.", "The remaining notes are on the crystal's structure and ground state.", "Without spin–orbit coupling, a narrow gap in r²SCAN+rVV10 of a compound of Sb, Te, Hg or Tl can be too wide as well as too narrow.", "With spin–orbit coupling a gap in r²SCAN+rVV10 is usually too narrow, so it needn't be nearer the real one than the gap without."], "values": {"sites": {"As1": {"Vzz_1e21_V_per_m2": 2.2, "asymmetry": 0.0, "Vzz_axis": "along c", "isotope": "75As", "quadrupole_coupling_size_MHz": 16.5, "highest_NQR_line_MHz": 8.26}, "As2": {"Vzz_1e21_V_per_m2": -0.71, "asymmetry": 0.0, "Vzz_axis": "along c", "isotope": "75As", "quadrupole_coupling_size_MHz": 5.33, "highest_NQR_line_MHz": 2.66}, "Te": {"Vzz_1e21_V_per_m2": -4.51, "asymmetry": 0.0}, "Se1": {"Vzz_1e21_V_per_m2": 5.72, "asymmetry": 0.0}, "Se2": {"Vzz_1e21_V_per_m2": -8.25, "asymmetry": 0.0}}}, "structure": {"cell": {"a": 3.866, "c": 28.67}, "sites": [["As", "3a", 0, 0, 0], ["As", "3a", 0, 0, 0.214], ["Te", "3a", 0, 0, 0.3909], ["Se", "3a", 0, 0, 0.6059], ["Se", "3a", 0, 0, 0.8313]], "relaxed_in": "r²SCAN+rVV10", "starting_structure": "a calculated one from the Alexandria database"}, "ground_state": {"method": "r²SCAN+rVV10", "program": "dft", "energy_above_hull_meV_per_atom": 21, "magnetic_order": "none"}, "notes_on_the_results": {"notes": ["By Löwdin's projections, As1's p orbital along the axis of Vzz holds 0.96 electrons, and the two across it 0.99 each on average; As2's p orbital along the axis of Vzz holds 0.91 electrons, and the two across it 0.91 each on average. These counts move charge from anions to cations, so they compare only between sites with like neighbours, and to about 0.03 electron. In our tests an imbalance of under 0.2 electron followed the gradient poorly."]}, "run_times": {"this_property": ["r²SCAN+rVV10 single point with electric field gradients (5 atoms, 432 k-points): 13 s on 4 vCPUs (AMD EPYC).", "r²SCAN+rVV10 single point (5 atoms, 432 k-points): 16 s on 4 vCPUs (AMD EPYC).", "Together these used 1.9 vCPU-minutes."]}}